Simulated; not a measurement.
{"formula": "AlN", "space_group": "P6_3mc", "property": "point defect", "of": {"defect": "Al vacancy", "site": ["Al", "2a", 0, 0, 0]}, "method": {"name": "r²SCAN supercell at one k-point, searched from several starting structures in PBEsol, corrected for its size, and set against HSE06's band edges", "program": "VASP 6.6.1, with our DFT code for the band edges and the permittivity, and pydefect 0.10.1 for the correction", "known_error": "This sort of defect wasn't checked systematically, but donors' levels deeper than 0.1 eV were 0.4 eV from measured ones on average, and anion vacancies' 0.6 eV; formation energies were 0.5 eV off for Schottky and Frenkel pairs, nearly all in halides, and a like calculation of neutral oxygen vacancies was 0.8 eV off."}, "notes": ["The remaining notes are on the crystal's structure and ground state.", "A crystal with this formula and space group has been made, but this one began from another, predicted structure, and needn't have the same arrangement of atoms.", "The gap in r²SCAN is typically 20 to 30% too narrow, by our tests."], "caution": "Some of these results are doubtful; see the notes after them.", "structure": {"cell": {"a": 3.097, "c": 10.034}, "sites": [["Al", "2a", 0, 0, 0], ["Al", "2b", "1/3", "2/3", 0.2489], ["N", "2a", 0, 0, 0.3105], ["N", "2b", "1/3", "2/3", 0.0605]], "relaxed_in": "r²SCAN", "starting_structure": "a calculated one from the Open Quantum Materials Database"}, "values": {"stable_charges": null, "transition_levels": null, "formation_energy_with_fermi_level_at_valence_band_top_eV": null, "formation_energy_with_fermi_level_in_mid_gap_eV": null}, "ground_state": {"method": "r²SCAN", "program": "our DFT code", "energy_above_hull_meV_per_atom": 13, "magnetic_order": "none"}, "notes_on_the_results": {"notes": ["Charges from +1 to −3 were calculated, in a supercell of 96 atoms whose images lie 10.0 Å apart. There, at one mean-value k-point, away from Γ, VASP relaxed 30 defect structures with PBEsol, and then, with r²SCAN, the best at each charge that the defect held. A relaxation stops, often at its first step in the second functional, once it is predicted to gain under 4 meV more in the first or 8 meV in the second, and that gain is counted. One that runs out of steps may have up to 50 meV left. The size correction (after Kumagai and Oba) uses a static permittivity of 7.9 to 8.5 by axis. Of two sites it is on the one that is lowest at a charge of −3, by 0.14 eV in PBEsol. Its other charges were started only there, and on another site its levels may differ.", "The band edges are HSE06's, by our DFT code, 5.3 eV apart. Aligned by the mean electrostatic potential, HSE06's valence-band top lies 0.67 eV below r²SCAN's, and its conduction-band bottom 0.02 eV below r²SCAN's, whose gap is 4.66 eV with the supercell's settings. Unless it is said below, a deep level stays put while those edges move, so its depth changes by that edge's shift.", "The defect's levels aren't settled, since at a charge of −1 and −2 a run didn't finish or didn't settle.", "The study goes on without counting those runs of the defect, so none of the numbers below is settled. That leaves no calculated state at a charge of −1, though one there may be stable. It may lie far lower, so any formation energy below may be far too high, and any charge beyond those that were calculated is a guess. As the Fermi level rises through the gap, the defect's charge goes from 0 to −1, then −2, then −3. (0/−1) isn't settled: at a charge of 0, a further hole may well be held like the one before it, but this method can't show by how much. (−1/−2) isn't settled: at a charge of −1, a state that holds its hole may be missing. (−2/−3) lies 3.58 eV above the valence-band top and 1.73 eV below the conduction-band bottom: its hole traps itself on a single N (one with 3 Al neighbours). That comes from the closed shell's own orbital, counted from the band edge, which avoids the self-interaction that spreads such a carrier. This level moves with that edge, so HSE06's shift is no part of its depth. It isn't known whether the defect can turn positive.", "At a charge of −3, its 4 nearest N (at first 1.89 Å away) move about 0.25 Å outwards. At a charge of −2 the defect has the trapped hole. 74% of its orbital is on one N. The N's 3 bonds to Al, of 1.79 Å, lengthen by 0.07 Å.", "Formation energy, not settled: 6.99 eV with the Fermi level in mid-gap (11.82 eV or less at the valence-band top and −0.04 eV at the conduction-band bottom), under the conditions of growth that favour the defect most, with a chemical potential, counted from the element at 0 K, of −2.21 eV for Al, in equilibrium with N₂ gas at 1000 K and 1 bar. Under the conditions that favour it least, it costs 2.21 eV more. Where the energy is below zero, the defect would form until it had moved the Fermi level.", "At a charge of −2 the defect can capture an electron from the conduction-band bottom, which frees 1.73 eV. Its luminescence isn't settled, since its levels aren't, so these numbers are only for information. The atoms then move, by 0.9 amu^½ Å in mass-weighted distance, and give 0.64 eV to phonons, so the emission peaks at 1.08 eV. Of that relaxation, 0.19 eV is the correction for the cell's size, mostly for the ions' polarisation beyond it. The motion and its forces are only those within the cell. By the forces that set off that motion, the phonons' mean energy is 84 meV, and so the Huang–Rhys factor is 7.7. That makes the band 0.55 eV wide at half its height in the cold, and 0.57 eV at 300 K. The two states' parabolas cross 0.46 eV up, which is the classical barrier to capture without light. Any error in HSE06's gap passes into these energies.", "At a charge of −2 at least one starting structure didn't settle, or rearranged the whole cell, and is left out. At a charge of −1 or above, the vacancy's holes can bond the anions around it in many ways. So further starting structures brought those anions together, or moved one towards the empty site. The most promising new structures, if any, were also relaxed in r²SCAN, and count where it finds them clearly lower. A still lower one isn't ruled out.", "These further numbers aren't settled. States at a charge of +1 and 0 aren't counted, since this method can't put a further, loosely held hole on the same footing as the trapped first one. If they are counted, then by r²SCAN's own states, at +1, 0, −2 and −3, without the trapped one, (+1/0) lies 1.11 eV above the valence-band top, and (0/−2) lies 2.60 eV above the valence-band top.", "The remaining notes are on the crystal's structure and ground state.", "The crystal lies 13 meV per atom above another structure of this formula, a measured one (COD 9008860) in space group P6_3mc too but with its atoms arranged differently."]}, "run_times": {"this_property": ["Our DFT code, r²SCAN single point (8 atoms, 192 k-points): 7 s on 4 vCPUs (AMD EPYC).", "Our DFT code, HSE06 single point (8 atoms, 72 k-points): 8 s on 16 vCPUs (AMD EPYC).", "Our DFT code, r²SCAN single point with band energies (8 atoms, 300 k-points, bands at 4 k-points): 7 s on 4 vCPUs (AMD EPYC).", "Our DFT code, r²SCAN DFPT Γ-point phonons, permittivity and Born charges with their ground state (8 atoms, 192 k-points, further k-points of its own for the field's response): 11 s on 16 vCPUs (AMD EPYC).", "pydefect, finite-size charge corrections, 37 runs: 2 to 5 s each on 4 vCPUs, summing to 88 s.", "Its runs, timed or not, include those on the perfect crystal, and any on an element, but not those behind its hull of competing phases."]}}